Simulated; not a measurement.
{"formula": "PdSnSe3", "space_group": "C2/m", "property": "refractive index and optical absorption", "method": {"name": "r²SCAN+rVV10 by independent particles, moved to HSE06's gap, without excitons, local fields, phonons or spin–orbit coupling", "program": "dft", "known_error": "In our tests on 54 crystals with direct gaps over 1.2 eV, it missed the refractive index measured below the gap by 3% on average, while Abbe numbers were about a quarter too high, and absorption near the edge was often only half the measured."}, "notes": ["Local fields would lower the index and the absorption most for light polarised perpendicular to its chains.", "The onsets share the error of HSE06's gap. In our tests on nine compounds of Pd, Pt or Ir without moments, none an oxide, fluoride or chloride, HSE06 missed the measured gap by 0.3 eV on average, either way.", "Coordinates of k are in the reciprocal axes of the conventional cell."], "caution": "Some of these results are doubtful; see the notes after them.", "values": {"refractive_index_at_long_wavelengths": 3.04, "electronic_permittivity": 9.23, "refractive_index_at_589_nm": 3.8, "refractive_index_at_589_nm_by_polarisation": {"along a": 3.31, "perpendicular to the ab plane": 3.92, "along b": 4.14}, "birefringence_at_long_wavelengths": 0.454, "birefringence_at_589_nm": 0.829, "abbe_number": null, "onset_of_direct_absorption_at_1_per_μm_eV": 1.84, "onset_above_band_gap_eV": 0.4, "onset_of_direct_absorption_at_10_per_μm_eV": 2.34, "direct_absorption_at_589_nm_per_μm": 3.0, "efficiency_of_an_ideal_solar_cell_0.5_μm_thick_by_direct_absorption_percent": 19.3}, "structure": {"cell": {"a": 15.346, "b": 3.754, "c": 9.606, "beta": 107.01}, "sites": [["Pd", "4i", 0.1212, 0, 0.4732], ["Sn", "4i", 0.4132, 0, 0.1876], ["Se", "4i", 0.1328, 0, 0.9952], ["Se", "4i", 0.3135, 0, 0.3605], ["Se", "4i", 0.4131, 0, 0.701]], "relaxed_in": "r²SCAN+rVV10", "starting_structure": "a calculated one from the Alexandria database"}, "ground_state": {"method": "r²SCAN+rVV10", "program": "dft", "energy_above_hull_meV_per_atom": 46, "magnetic_order": "none"}, "notes_on_the_results": {"notes": ["Every transition is moved up by 0.62 eV, which makes the least direct gap 1.74 eV, as in HSE06. The band gap in HSE06 is 1.43 eV, and without phonons nothing is absorbed between the two.", "The transition across r²SCAN+rVV10's least direct gap, at a point near k = (0, 0.21, 0.5), is weak: its Kane energy 2|p|²/m is 0.44 eV, as a mean over polarisations. The first transition at that point whose mean Kane energy is 1 eV or more lies 0.51 eV higher.", "Some polarisation reaches 1 per μm at 1.75 eV, and at 2.13 eV all of them do, a spread of 0.38 eV. The first polarisation lies at 20° from a and the last at 39° from c, 88° apart.", "Up to 9 eV, the mean ε₂, smoothed, has peaks of 14 at 3.0 eV and 8.6 at 6.2 eV.", "Light of 589 nm lies above the direct gap, so the index there is the real part of a complex one, which we haven't tested and which can change fast with the wavelength. The mean index rises by 0.7404 from 656 to 486 nm, for an Abbe number of 3.8, which doesn't count, since the crystal absorbs at or near those wavelengths.", "Sunlight (AM1.5G) offers 31.5 mA/cm² above the band gap of 1.43 eV, of which a film 500 nm thick on a mirror, with no reflection at its front, absorbs 18.7 by direct transitions. With only the radiative loss of a perfect absorber with that gap, a film's efficiency would be 19.3%. With so indirect a gap a real film also absorbs with a phonon's help, as silicon does, and could be far more efficient.", "The remaining notes are on the crystal's structure and ground state.", "At its size, the gap in r²SCAN+rVV10 is typically 20 to 40% too narrow, by our tests, and can be under half the real one."]}, "run_times": {"this_property": ["HSE06 single point with band energies (10 atoms, 60 k-points, bands at 7 k-points): 48 s on 16 vCPUs (AMD EPYC).", "r²SCAN+rVV10 single point with independent-particle optics, 2 runs (10 atoms, 120 k-points): 43 s (1 k-point for the optics, 26 empty bands) and 15 min (58 empty bands) on 4 vCPUs (AMD EPYC).", "Together these used 77 vCPU-minutes."]}}